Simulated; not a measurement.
{"formula": "C6H4BF3O2", "space_group": "P-1", "property": "spin–orbit splittings at the band edges", "method": {"name": "r²SCAN with spin–orbit coupling", "program": "dft", "known_error": "In our tests on 11 semiconductors with no atom heavier than tellurium, r²SCAN's split-off energies were typically 5% under the measured ones (in Carrier and Wei, arXiv:cond-mat/0403409), while its gaps are usually too narrow, and its spin splittings have had only one test against measurement (Sakano et al., arXiv:1205.3005)."}, "notes": ["The bands, and so the gap, were made self-consistent with spin–orbit coupling, with no atom moved.", "The crystal has an inversion, which with time reversal keeps every level twofold, so no band's spins are split.", "Coordinates of k are in the reciprocal axes of the conventional cell.", "The remaining notes are on the crystal's structure and ground state.", "In a crystal of molecules, the gap in r²SCAN+rVV10 was typically 35 to 45% narrower than by G₀W₀ in our tests."], "structure": {"cell": {"a": 4.294, "b": 4.957, "c": 15.086, "alpha": 95.73, "beta": 91.25, "gamma": 94.22}, "sites": [["C", "2i", 0.106, 0.4052, 0.2446], ["C", "2i", 0.1246, 0.6421, 0.3905], ["C", "2i", 0.0869, 0.1828, 0.6362], ["C", "2i", 0.1026, 0.4222, 0.7863], ["C", "2i", 0.2221, 0.4344, 0.3317], ["C", "2i", 0.1954, 0.2157, 0.7241], ["H", "2i", 0.1606, 0.0237, 0.5886], ["H", "2i", 0.2398, 0.8542, 0.9146], ["H", "2i", 0.3603, 0.0791, 0.7459], ["H", "2i", 0.4754, 0.2576, 0.9691], ["B", "2i", 0.2411, 0.4477, 0.8837], ["O", "2i", 0.2712, 0.6837, 0.9397], ["O", "2i", 0.3495, 0.22, 0.9133], ["F", "2i", 0.2135, 0.2055, 0.1891], ["F", "2i", 0.2471, 0.672, 0.4735], ["F", "2i", 0.4323, 0.2715, 0.3582]], "relaxed_in": "r²SCAN+rVV10", "starting_structure": "a measured one from the Crystallography Open Database"}, "values": {"r²SCAN_gap_without_the_coupling_eV": 3.84, "r²SCAN_gap_with_the_coupling_eV": 3.84, "valence_top_at": "zone-boundary point k = (0.5, −0.5, 0.5)", "conduction_bottom_at": "zone-boundary point k = (0, 0.5, 0)", "valence_spin_splitting_meV": 0, "valence_spin_splitting_coefficient_α_eV_Å": 0, "conduction_spin_splitting_meV": 0, "conduction_spin_splitting_coefficient_α_eV_Å": 0}, "ground_state": {"method": "r²SCAN+rVV10", "program": "dft", "energy_above_hull_meV_per_atom": 377, "magnetic_order": "none"}, "notes_on_the_results": {"notes": ["Without the coupling, neither edge is a threefold level that lies clear of the other bands, so no split-off energy is given.", "The remaining notes are on the crystal's structure and ground state.", "Its volume ends 6% smaller than in the measured structure from which it began. The calculation leaves out thermal and zero-point expansion.", "Another structure of this formula, in space group P2_1/c, made of separate C₆H₄BO₂F₃ molecules whose atoms are bonded differently, lies 24 meV per atom below the crystal."]}, "run_times": {"this_property": ["r²SCAN single point, 2 runs (32 atoms): 4 s (32 k-points) and 10 s (140 k-points) on 16 vCPUs (AMD EPYC).", "r²SCAN single point with band energies, 2 runs (32 atoms, 32 k-points): 7 s (bands at 37 k-points) and 14 s (bands at 108 k-points) on 16 vCPUs (AMD EPYC).", "r²SCAN+SOC single point with band energies (32 atoms, 32 k-points, with a search for the band edges over many further k-points): 15 s on 16 vCPUs (AMD EPYC).", "Together these used 13 vCPU-minutes."]}}